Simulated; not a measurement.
{"formula": "Pt3AlB", "space_group": "R-3c", "property": "relaxed structure and formation energy", "method": {"name": "r²SCAN", "program": "our DFT code", "known_error": "On alloys and other crystals with few anions or none in our tests, it missed measured formation enthalpies by 0.05 eV per atom and volumes by 1.5% on average. Its competing phases and elements may have used any of our builds. Put on one zero, their energies agreed within 0.13 meV per atom in nine of ten, but about one magnetic run in fifty ended in another state."}, "notes": ["A learned potential took the relaxation's first steps, and DFT finished it. No distortion of lower symmetry was looked for, except any that an order of spins or orbitals brings, so the crystal may be unstable against one.", "The values with spin–orbit coupling rest on a further run, with no atom moved. All the others leave it out. In our tests on six compounds, our DFT code and VASP differed by 0.01 eV per atom on average in the coupling's effect on the formation energy.", "The hull is built from a list of measured and predicted phases of these elements, in the same method. Most of those were relaxed by a learned potential and then loosely by DFT, which in a few left the potential's cell as it was.", "In our tests the cohesive energies of 22 transition metals missed by 0.4 eV per atom on average, and a compound carries its elements' errors in proportion.", "The states at the Fermi level are averaged over about 0.1 eV.", "The formation energy is relative to fcc Pt, fcc Al and α-rhombohedral B.", "Our list of phases has no other structure of this formula, so none was compared."], "values": {"formation_energy_eV_per_atom": -0.623, "energy_above_hull_meV_per_atom": 6, "cohesive_energy_eV_per_atom": 5.99, "band_gap_eV": 0.0, "states_at_fermi_level_per_eV_per_atom": 0.14, "unenhanced_sommerfeld_coefficient_mJ_per_K2_per_mol_of_atoms": 0.34, "density_g_per_cm3": 15.18, "volume_Å3_per_atom": 13.63, "magnetic_order": "none", "formation_energy_with_spin_orbit_eV_per_atom": -0.585, "band_gap_with_spin_orbit_eV": 0.0, "states_at_fermi_level_with_spin_orbit_per_eV_per_atom": 0.15, "dimensions_of_bonding": 3, "is_polar": false, "nearest_neighbours_Å": {"Pt–B": 2.21, "Pt–Al": 2.47}, "neighbours": {"Pt": "2 B at 2.21 Å (141° apart), 3 Al (1 at 2.47 and 2 at 2.76 Å) and 4 Pt at 2.76 Å", "Al": "9 Pt (3 at 2.47 and 6 at 2.76 Å) and 2 B at 2.87 Å", "B": "6 Pt at 2.21 Å and 2 Al at 2.87 Å [BPt₆ octahedron, angles 77 to 103°]"}, "lowest_mixture_of_other_formulas": [{"formula": "Pt2Al", "space_group": "Pmma", "share_of_atoms": 0.6, "formation_energy_eV_per_atom": -0.906, "structure_is_from": "the Materials Project"}, {"formula": "Pt2B", "space_group": "Pnnm", "share_of_atoms": 0.3, "formation_energy_eV_per_atom": -0.285, "structure_is_by_analogy": true}, {"formula": "B", "share_of_atoms": 0.1}], "energy_above_that_mixture_meV_per_atom": 6}, "structure": {"cell": {"a": 6.412, "c": 11.482}, "sites": [["Pt", "18e", 0.3851, 0, 0.25], ["Al", "6a", 0, 0, 0.25], ["B", "6b", 0, 0, 0]], "relaxed_in": "r²SCAN", "before_relaxation": {"source": "a calculated one from the Open Quantum Materials Database", "space_group": "R-3", "cell": {"a": 6.457, "c": 11.533}, "sites": [["Pt", "18f", 0.0007, 0.3861, 0.2502], ["Al", "6c", 0, 0, 0.2478], ["B", "3a", 0, 0, 0], ["B", "3b", 0, 0, 0.5]]}}, "notes_on_the_results": {"notes": ["The crystal's relaxation began in space group R-3 with 10 atoms in the primitive cell, and ended within 0.03 Å of the higher symmetry of space group R-3c.", "The relaxed crystal is itself among the listed phases, one from OQMD.", "No lower state came from starting with parallel spins."]}, "run_times": {"relaxation_and_ground_state": ["The learned potential PET-MAD, first guess at the structure, which DFT may not use (10 atoms): 15 s on 4 vCPUs (AMD EPYC).", "Our DFT code, r²SCAN single point, 5 runs (10 atoms): from 8 s (7×7×7 k-mesh, light settings) to 15 s (640 k-points) on 4 vCPUs (AMD EPYC), summing to 57 s.", "Our DFT code, r²SCAN relaxation (10 atoms, 7×7×7 k-mesh, 7 steps): 9 s on 16 vCPUs (AMD EPYC).", "Our DFT code, r²SCAN single point with band energies (10 atoms, 400 k-points, bands at 160 k-points): 9 s on 16 vCPUs (AMD EPYC).", "Our DFT code, r²SCAN single point with density of states (10 atoms, 175 k-points, 1,400-point k-mesh for the density of states): 8 s on 16 vCPUs (AMD EPYC).", "Our DFT code, r²SCAN+SOC single point with density of states (10 atoms, 175 k-points, 1,400-point k-mesh for the density of states): 23 s on 16 vCPUs (AMD EPYC).", "Together these used 18 vCPU-minutes."]}}